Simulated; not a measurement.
{"formula": "CuAl3", "space_group": "Pnma", "property": "optical response and colour of a metal", "method": {"name": "r²SCAN", "program": "dft", "known_error": "In our tests on 21 metals, its reflectance near 633 nm missed the measured one by 4 percentage points in the median, but by 19 to 28 in copper, TiN and AuAl₂, and in an earlier test by 38 in VN."}, "notes": ["The spectrum is that of independent particles, without local fields or spin–orbit coupling. The free electrons' damping isn't calculated, but taken as 0.1 eV. The transitions between bands are smeared by 0.1 eV, and their lifetimes, which would smooth peaks and dips, are left out.", "A reflectance is a flat surface's at normal incidence, and the colour is that of its mirror reflection in daylight. They and ε are means over polarisations. The film is free-standing and has that mean ε, and the sunlight is AM1.5G. The sphere is far smaller than the wavelength, and a value for a range is a mean over photon energy.", "r²SCAN puts the filled d bands of Cu too high, so any transitions from them begin too low, in a true metal by some tenths of an eV.", "The lowest plasmon is taken as the first energy at which ε₁ rises through zero with an ε₂ under 2, or under 5 if that zero is sharp. The strongest peak of energy loss can lie far higher. Over 8 eV ε₁ often grazes zero, so the plasmon can be many eV wide, and another zero could have counted. Its energy hasn't been tested against measurement."], "caution": "The crystal's structure or ground state is in some doubt; see the notes after the results.", "structure": {"cell": {"a": 6.391, "b": 7.555, "c": 5.021}, "sites": [["Cu", "4c", 0.1256, 0.25, 0.0548], ["Al", "4c", 0.0051, 0.25, 0.579], ["Al", "8d", 0.1758, 0.5456, 0.8475]], "relaxed_in": "r²SCAN", "starting_structure": "a calculated one from the Alexandria database"}, "values": {"unscreened_plasma_energy_of_free_electrons_eV": 6.06, "least_unscreened_plasma_energy_over_polarisations_eV": 5.04, "polarisation_of_plasmon_and_onset": "along c", "lowest_plasmon_eV": 15.76, "interband_onset_eV": null, "reflectance_percent": {"450 nm": 80, "550 nm": 77, "633 nm": 78, "650 nm": 78}, "permittivity_at_633_nm": {"ε1": -28, "ε2": 44}, "interband_ε2": {"0.5 eV": 104, "0.75 eV": 88, "1 eV": 78, "1.25 eV": 72, "1.5 eV": 60, "2 eV": 41, "3 eV": 15, "5 eV": 3.6}, "plasmonic_quality_−ε1/ε2_at_633_nm": 0.65, "colour_CIELAB": {"L*": 91, "a*": 1, "b*": -1, "C*": 2}, "sunlight_absorbed_by_an_opaque_piece_percent": 22, "daylight_through_a_10_nm_film_percent": 8, "width_of_hyperbolic_range_eV": 0.0, "absorption_of_a_small_sphere_in_water_um2_per_um3": {"400 to 700 nm": 5.6, "700 to 1350 nm": 1.9}, "mean_interband_ε2_from_800_to_2500_nm": 79}, "ground_state": {"method": "r²SCAN", "program": "dft", "energy_above_hull_meV_per_atom": 75, "magnetic_order": "none"}, "notes_on_the_results": {"notes": ["The free electrons' plasma energy is 6.06 eV (5.0 along a, 6.4 along b and 6.6 along c). The plasmon is given for light polarised along c, where the crystal conducts best. With the transitions between bands, the lowest plasmon lies at 15.76 eV, where that polarisation's ε₁ rises through zero and ε₂, with the free electrons' part, is 0.32.", "For light polarised along c, the ε₂ of the transitions between bands is already over 1 at 0.3 eV, the lowest energy that is looked at, so no onset is given. A clear window, in which it stays under 1 just above the plasmon, is looked for only where the plasmon lies under 5 eV.", "At 633 nm, depending on the polarisation, it reflects 74% along a, 79% along b and 81% along c, a contrast of 8 points by the unrounded values.", "The absorption of a small sphere of it in water has no strong, clear peak between 0.5 and 5 eV, but rises to 79 μm² per μm³ by 5 eV. The sphere's plasmon needs ε₁ near −3.5 and a small ε₂.", "From 0.67 eV to 1.43 eV, ε₁ is negative for one polarisation and positive for another. But to count as hyperbolic it has to be larger in size than ε₂ in both, and no such range is 0.05 eV wide. Within that stretch it comes nearest at 1.00 eV, where ε is 17 + 66i along a, −22 + 71i along b and −52 + 107i along c.", "The remaining notes are on the crystal's structure and ground state.", "Another structure of this formula, one from the Materials Project in space group P4/mmm, lies 11 meV per atom below the crystal."]}, "run_times": {"this_property": ["r²SCAN single point with independent-particle optics (16 atoms, 240 k-points, 120-point k-mesh for the optics, 133 bands, k·p interpolation between the k-points): 1.9 min on 4 vCPUs (AMD EPYC)."]}}